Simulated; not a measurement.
{"formula": "CoInSn", "space_group": "Fddd", "property": "magnetic ground state among collinear orders", "method": {"name": "r²SCAN", "program": "dft", "known_error": "On metals of V to Ni other than oxides and halides in our tests, it told rightly whether a magnet has a net moment or is an antiferromagnet in 82 of 96, made strong magnets' net moments 14% too large on average, and gave moments to 13 of 22 that have no magnetic order. Its competing phases and elements may have used any of our builds. Put on one zero, their energies agreed within 0.13 meV per atom in nine of ten, but about one magnetic run in fifty ended in another state."}, "notes": ["The moments are spins alone, and a site's is that within a sphere whose radius is about 0.4 of its atom's shortest bond.", "The values with spin–orbit coupling rest on a further run, with no atom moved and the spins started along c. All the others leave it out.", "r²SCAN puts the magnetic metals Cr, Fe and Co too low in energy beside many of their compounds, so one that has been made can seem unstable, most of all where that element is among its competing phases. r²SCAN puts grey tin, the reference for Sn, about 0.1 eV per atom too far below white tin, the metal (against the real difference in Mehl et al., arXiv:2010.07168). So a metal's formation energy can be about 0.1 eV too high for each Sn atom, as our fit to measured intermetallics also finds, with a wide scatter. That changes its energy above the hull only where elemental Sn is a competing phase.", "Plain r²SCAN's moments in the antiferromagnetic metals that we tested were about right where the measured ones are large, but 1 to 2 μB too high where those are about 2 μB or less. Plain r²SCAN also gives moments, small or large, to many metals that have no magnetic order."], "caution": "Some of these results are doubtful; see the notes after them.", "structure": {"origin_choice": 2, "cell": {"a": 5.164, "b": 9.57, "c": 17.763}, "sites": [["Co", "16g", 0.125, 0.125, 0.2527], ["In", "16f", 0.125, 0.2836, 0.125], ["Sn", "16g", 0.125, 0.125, 0.54]], "relaxed_in": "r²SCAN", "starting_structure": "a calculated one from the Alexandria database"}, "values": {"magnetic_order": "antiferromagnetic", "kind_of_order_is_decided_in_this_method": true, "net_moment_μB_per_formula_unit": 0.0, "site_moments_μB": {"Co": [0.92, -0.92]}, "with_spin_orbit": {"sizes_of_spin_moments_μB": {"Co": 0.95}}, "without_it_on_the_same_k_points": {"sizes_of_spin_moments_μB": {"Co": 0.96}}, "list_of_orders": [{"order": "the ground state's order (spins opposed in all of the Co–Co pairs at 2.71 Å and all at 4.53 Å)", "energy_meV_per_magnetic_atom": -7.4}, {"order": "spins opposed in all of the Co–Co pairs at 2.71 Å and 2/3 at 4.53 Å (0.6 μB on Co)", "energy_meV_per_magnetic_atom": -2.0}, {"order": "no moments", "energy_meV_per_magnetic_atom": 0}, {"order": "spins opposed in half of the Co–Co pairs at 2.71 Å and half at 4.53 Å", "energy_meV_per_magnetic_atom": 18.2}]}, "ground_state": {"method": "r²SCAN", "program": "dft", "energy_above_hull_meV_per_atom": 92}, "notes_on_the_results": {"notes": ["By their coarse meshes of k-points, the list's energies can be several meV off.", "Spins are opposed in all of the Co–Co pairs at 2.72 Å. The spins form alternating (011) layers, 2.2 Å apart. DFT often gives a metal weak moments that the real one lacks, so this one's may not be real.", "This is the lowest state found from 12 collinear starts. The list's distances and energies, per Co, are from rougher runs with fewer k-points, on the structure relaxed from parallel spins. With the two compared states relaxed and with the full k-points, this state lies 10.7 meV per Co below the state without moments. The list leaves out further states, from +22 up."]}}